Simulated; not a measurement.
{"defect": "a dangling bond on Si, backed by three Si (a centre of the Pb family)", "passivant": "P in place of the Si", "place": "0.8 Å into the Si₀.₇₅Ge₀.₂₅ from interface 2, strained Si₀.₇₅Ge₀.₂₅(110) under SiO₂", "stack": "SiO₂ on strained Si₀.₇₅Ge₀.₂₅(110)", "series": ["one dangling bond's passivants (at H124, a dangling bond on Si, backed by three Si (a centre of the Pb family)) in a stack of SiO₂ on strained Si₀.₇₅Ge₀.₂₅(110), by the passivant", "P in place of the Si on the dangling bonds in a stack of SiO₂ on strained Si₀.₇₅Ge₀.₂₅(110)", "P in place of the X (X is the site's own atom), at the dangling bond that H124 leaves in a stack of SiO₂ on Si(110), and in stacks of the same bonding, by the channel's share of Ge"], "model": "The clean cell has 231 atoms and is 10.9 × 11.5 Å in the plane. It repeats 19 Å of Si₀.₇₅Ge₀.₂₅ and 12 Å of amorphous SiO₂, with no vacuum. In the plane the Si₀.₇₅Ge₀.₂₅ has r²SCAN's lattice constant of Si (a = 5.444 Å). The alloy has its share of Ge in each plane, at random, but its atoms that bond to the film's anions are all Si, and so are those that bear H. Its band edges are those of a 16-atom cell, which in r²SCAN lay within 0.06 eV (about 10% of the gap) of the mean of six random 64-atom ones. The film is one small, fully bonded network of about 2.3 g/cm³, which stands in for the glass. The channel's atoms with one, two and three bonds to O number 10, 1 and 0 at interface 1, and 10, 0 and 0 at interface 2. The cell has the bonds of a model of SiO₂ on Si(110). That is one of 48 networks that were annealed by switching bonds under a model of springs, with six H atoms on chosen sorts of site. The learned potential PET-MAD relaxed the lowest, and r²SCAN chose among eight for a low energy, a clean gap, a small field in the channel and a usual density. The cell was aged until 47 anneals and pushes with PET-MAD proposed nothing that r²SCAN put 0.01 eV lower. r²SCAN then relaxed its atoms and its period. A real interface has many local structures, and this is only one.", "method": "Plane-wave PAW DFT in our DFT code, with waves that fade out about a cutoff of 510 eV and end at 561, the one k-point (¼, ¼, ¼) and 0.01 eV of Gaussian smearing. The meta-GGA r²SCAN and the screened hybrid HSE06 each relaxed all the atoms, at a fixed lattice. The learned potential PET-MAD, which knows no charge, relaxed 10 starts of the bare defect and 15 with the passivant, and proposed their forms. Rough neutral single points, and then the relaxed states' orbitals, suggested which charges could be stable with the Fermi level between about -1.6 and 2.5 eV on HSE06's scale below. No charge past ±4 was tried, nor past ±2 in a cell that differs from the clean one only by an O atom or an added H. r²SCAN relaxed the likeliest forms, and any that were built by rule, with the charge +1, 0 or −1 when bare and 0 with the passivant. HSE06 relaxed the lowest of them, and further starts. Each charge's lowest state was then solved again with a free spin and a search for lower electronic states. A charge counts only if it stays at the defect, and its periodic images are removed by this study's own solution of Komsa and Pasquarello's model for layered dielectrics. The single points are only of the charges that HSE06 holds. So small a cell can't show a shallow level. A layer's band edges are calculated apart, in the same functional on a k-mesh, and lined up by the potential at its inner atoms. They are the bulk material's, and lack a thin layer's confinement, though a monolayer's are those of the lone sheet. A crystal's have r²SCAN's shift from spin–orbit coupling, which nothing else has, and a glass's lie in the tails of its bands. No energy has vibrations or temperature.", "known_errors": "Against 10 measured activation energies of H₂'s reaction with dangling bonds and of the H's loss, with zero-point terms, HSE06 was 0.35 eV off on average (16% of their size). That missed our marks, but beat predicting no change between like cases. The others' mean misses were: HISS 0.36 eV (17%), r²SCAN 0.39 eV (18%). At the Si and Ge of a channel, its barriers counted from H₂ in the gas were on average 0.33 eV too low (21%), and its energies to free an H atom 0.48 eV too high (18%). Some of the measured barriers count from H₂ dissolved in the oxide, which could move that first error by 0.1 eV (6%) either way. Those are all in Si, SiGe, SiC or SiO₂, and no other material's, passivant's or step's energy was checked. r²SCAN's anharmonic X–H stretches were on average 2.6% from 12 measured ones, some of them on free surfaces. That failed our check, as it did no better between like cases than predicting no change. Against 10 measured levels of dangling bonds at Si and SiC under SiO₂, HSE06 was 0.58 eV off on average (28% of the gap). That failed our check, as it did no better between like cases than predicting no change. On Si its +1/0 levels were on average 0.31 eV too low (28%), and its 0/−1 levels 0.13 eV too high (12%). On SiC those of a C adatom over a second-layer C, which may not be the measured centre, were 2.01 eV too high (62%). Against 46 measured levels of main-group defects in bulk crystals, placed in the middle of such stacks' channels, HSE06 gave a value for 43, and was 0.13 eV off on average (7% of the gap). That missed our marks, but beat predicting no change between like cases. Against 24 measured levels of transition metals placed likewise, HSE06 was 0.18 eV off on average (13% of the gap). That passed our check. Against 9 measured levels in insulators, which are less surely assigned, HSE06 gave a value for 7, and was 0.54 eV off on average (8% of the insulator's calculated gap), mostly too low. That missed our marks, but beat predicting no change between like cases. Against 36 measured valence offsets at insulators, HSE06 was 0.73 eV off on average (36% of their size), mostly too low. That missed our marks, but beat predicting no change between like cases. HSE06's isotropic hyperfine couplings were a median of 22% from 9 measured ones. That missed our marks, but beat predicting no change between like cases. A 4×4 k-mesh moved r²SCAN's formation energies of seven defects by up to 0.03 eV (about 1%) in a stack on Si that is 12 Å wide, and a Si vacancy's by 0.18 eV (about 5%) in one of 11 Å. The search for forms had one round unless the method says two, and it can miss a lower one, above all in a glass. After one round, a harder search put some charge over 0.1 eV lower in r²SCAN in 18 of 70 random defects, by 0.55 eV on average (19% of those formation energies) and up to 1.3. After two, a third round did so in 8 of 50 others, by 0.47 eV on average (23% of those formation energies) and up to 1.0. A state with fewer than two unpaired electrons had our DFT code's light search for lower electronic states, and its standard one lowered none of 180 such states. In 139 defects, VASP's r²SCAN levels on the same structures differed by 0.02 eV on average (0.8% of the first layer's HSE06 gap). In 73 cases drawn at random, a wider search from another seed found a passivated form over 0.1 eV lower in r²SCAN for 21, by up to 3.44 eV (74% of its binding energy). In 69 cases, VASP's r²SCAN binding energy on the same structures differed by 0.03 eV on average (0.5%).", "notes": ["Bare: At a level outside the gap of Si₀.₇₅Ge₀.₂₅, one of the two charges would in time give its carrier to those bands. It stays at the defect here, since this thin cell's gap is wider or its own atoms hold it.", "With the passivant: No other charge was run, as no form had an orbital at the defect that could take one in that range. This cell can't show a shallow level."], "conventions": "Edges, levels and orbitals count from each functional's own valence edge of Si₀.₇₅Ge₀.₂₅, where that layer comes nearest to the bare defect. A built-in field makes that edge vary with depth, which moves any energy that changes the charge. A binding energy is what it takes to remove the passivant, and a reaction energy is negative where passivation gives energy off. A solid element has its r²SCAN structure, a dense k-mesh, and no spin unless it's Cr, Mn, Fe, Co or Ni. An energy at an edge or at mid-gap has the Fermi level there in Si₀.₇₅Ge₀.₂₅, and each defect in its lowest held charge. Atoms keep their numbers in the clean stack, added ones follow those, and z runs across the layers. Each near atom is at its periodic image nearest the defect, so a bond may cross the cell's edge. An IAO charge is an atom's charge in our DFT code's intrinsic atomic orbitals.", "band_edges_eV": {"HSE06": {"Si₀.₇₅Ge₀.₂₅": {"valence": 0.0, "conduction": 0.9}, "amorphous SiO₂": {"valence": -3.87, "conduction": 3.61}}, "HISS": {"Si₀.₇₅Ge₀.₂₅": {"valence": 0.0, "conduction": 1.16}, "amorphous SiO₂": {"valence": -4.39, "conduction": 4.16}}, "TASK": {"Si₀.₇₅Ge₀.₂₅": {"valence": 0.0, "conduction": 0.82}, "amorphous SiO₂": {"valence": -3.63, "conduction": 4.87}}, "r²SCAN": {"Si₀.₇₅Ge₀.₂₅": {"valence": 0.0, "conduction": 0.55}, "amorphous SiO₂": {"valence": -3.26, "conduction": 3.1}}, "G₀W₀ from HSE06, in the bulk crystal, on HSE06's scale, with no like correction to the defect's levels": {"known_error": "G₀W₀'s edges aren't shown to be better than the hybrids'. It has no vertex terms or vibrations, its gap of Si is 1.41 eV, or 26% over the 1.12 measured at room temperature, and a start from r²SCAN made seven crystals' gaps 6 to 15% narrower.", "Si₀.₇₅Ge₀.₂₅": {"valence": -0.55, "conduction": 0.61}}}, "reaction_energy_at_mid-gap_eV": {"exchanging atoms with black P and Si": {"HSE06": -1.47, "HISS": -1.53, "r²SCAN": -1.42}}, "effect on the gap of Si₀.₇₅Ge₀.₂₅": {"bare, it has a deep level in the gap; with the passivant, it is neutral across the gap": ["HSE06", "HISS"], "bare, it is neutral across the gap; with the passivant, it is neutral across the gap": ["r²SCAN"]}, "lowest_held_charges_as_the_Fermi_level_rises_through_that_gap": {"bare": {"HSE06": ["0", "−1"], "HISS": ["+1", "0"], "TASK": ["0", "−1"], "r²SCAN": ["0"]}, "passivated": {"HSE06": ["0"], "HISS": ["0"], "r²SCAN": ["0"]}}, "charge_transition_levels_eV": {"bare": {"+1/0": {"HSE06": -0.04, "HISS": 0.02, "TASK": -0.26, "r²SCAN": -0.23}, "0/−1": {"HSE06": 0.85, "HISS": 1.17, "TASK": 0.77, "r²SCAN": 0.62}}, "passivated": "No deep level was found."}, "agreement_of_the_functionals": {"all_give_the_reaction_with_the_elements_one_sign": true, "all_give_one_effect_on_the_gap": false}, "bare_at_mid-gap_in_HSE06": [{"charge": "0", "net_spin_moment_mu_B": 1, "atoms": [{"atom": "Si8", "bonds_angstrom": {"Si19": 2.323, "Si4": 2.329, "Si9": 2.335}, "bond_angles_degrees": [109.1, 110.1, 116.6], "iao_charge": -0.09, "iao_charge_in_the_clean_stack": 0.01}], "largest_move_of_a_host_atom_angstrom": {"within 5 Å": 0.05, "beyond": 0.05}, "hirshfeld_spins": {"Si8": 0.55}, "hyperfine_couplings_MHz": [{"atom": "Si8", "isotope": "Si-29", "isotropic": -291.6, "principal_values": [-430.7, -222.7, -221.3]}, {"atom": "Si13", "isotope": "Si-29", "isotropic": -31.0, "principal_values": [-39.4, -27.5, -26.1]}, {"atom": "Ge17", "isotope": "Ge-73", "isotropic": -17.1, "principal_values": [-21.1, -15.4, -14.9]}, {"atom": "Si19", "isotope": "Si-29", "isotropic": 11.1, "principal_values": [9.9, 10.3, 13.0]}], "localised_orbitals": [{"eV": -0.23, "spin": "up", "filling": 1.0, "share_on_the_near_atoms": 0.58, "largest_shares": {"Si8": 0.28, "Ge35": 0.04}}, {"eV": 1.17, "spin": "down", "filling": 0.0, "share_on_the_near_atoms": 0.67, "largest_shares": {"Si8": 0.34}}], "included_correction_for_periodic_images_eV": 0.0}], "passivated_in_HSE06": [{"charge": "0", "net_spin_moment_mu_B": 0, "atoms": [{"atom": "P232", "bonds_angstrom": {"Si19": 2.27, "Si4": 2.286, "Si9": 2.295}, "bond_angles_degrees": [104.6, 104.8, 111.1], "iao_charge": -0.29}], "new_bonds_angstrom": {"Si4–P232": 2.29, "Si9–P232": 2.29, "Si19–P232": 2.27}, "largest_move_of_a_host_atom_angstrom": {"within 5 Å": 0.16, "beyond": 0.08}, "included_correction_for_periodic_images_eV": 0.0, "near_atoms_angstrom": {"P232": [0.0, 0.0, 0.0], "Si19": [1.08, 0.03, 1.99], "Si4": [-1.28, 1.89, 0.02], "Si9": [-1.31, -1.88, 0.07], "O216": [-1.97, 2.03, -1.48], "O184": [-2.14, -2.09, -1.34], "O192": [-1.52, -0.12, -2.9], "O200": [2.82, -1.71, -1.08], "O219": [2.82, 1.71, -1.16], "Si15": [2.48, 1.9, 2.1], "O169": [1.16, -1.83, -3.1], "Ge20": [2.52, -1.87, 2.12], "Si7": [0.04, -3.81, 0.03], "Si3": [0.07, 3.84, 0.12], "Si152": [-2.12, 1.37, -2.96], "Si13": [-2.84, 1.95, 1.85], "Ge17": [-2.83, -1.92, 1.92]}}], "run_times": ["r²SCAN relaxation in our DFT code, 4 runs (230 to 231 atoms): 51 to 167 s each on 16 vCPUs (AMD EPYC).", "search of the defect's forms with the learned potential PET-MAD, 2 runs (230 atoms): 148 to 167 s each on 16 vCPUs (AMD EPYC, Intel Xeon).", "r²SCAN single point with a search for lower states in our DFT code, 4 runs (230 to 231 atoms): 142 to 270 s each on 16 vCPUs (AMD EPYC, Intel Xeon).", "r²SCAN rough single points on the proposed forms in our DFT code, 2 runs (230 atoms): 88 to 101 s each on 16 vCPUs (AMD EPYC, Intel Xeon).", "HSE06 relaxation in our DFT code (231 atoms): 279 s on 16 vCPUs (AMD EPYC).", "HSE06 single point with a search for lower states in our DFT code, 4 runs (230 to 231 atoms): 31 to 38 s each on one H200.", "HSE06 relaxation in our DFT code, 3 runs (230 atoms): 19 to 24 s each on one H200.", "HISS single point with a search for lower states in our DFT code, 4 runs (230 to 231 atoms): 48 to 65 s each on one H200.", "TASK single point with a search for lower states in our DFT code, 4 runs (230 to 231 atoms): 124 to 310 s each on 16 vCPUs (AMD EPYC, Intel Xeon).", "r²SCAN relaxation in our DFT code (230 atoms): 11 s on one H100.", "r²SCAN single point with a search for lower states in our DFT code (230 atoms): 12 s on one H100.", "HSE06 relaxation in our DFT code (230 atoms): 15 s on one H100.", "HSE06 single point with a search for lower states in our DFT code (230 atoms): 35 s on one H100.", "HISS single point with a search for lower states in our DFT code (230 atoms): 48 s on one H100."]}